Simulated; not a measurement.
{"material": "amorphous Sn₄₇Ga₂₂In₂₂W₉ oxide", "nominal_atomic_percent": {"Ga": 7.67, "In": 7.67, "O": 65.16, "Sn": 16.38, "W": 3.14}, "how_its_cells_were_made": "The learned potential PET-MAD-S 1.6 cooled 6 melts of about 102 atoms (starting temperature 3200 to 3900 K) at 69 to 85 K/ps, with its pressure corrected to DFT's, to 45% of their starting temperature, and then to 300 K in a few ps. VASP, in r²SCAN+rVV10 without spin, then relaxed each glass's atoms and volume at 0 K. Springs kept the hot anions from pairing. So fast a quench leaves more disorder than a real glass has, and the composition may really crystallise or unmix.", "cell": "Number 3 of 6. One cell's values scatter about the glass's.", "atoms_in_the_cell": {"Ga": 7, "In": 7, "O": 65, "Sn": 16, "W": 4}, "structure": {"method": "A learned potential's quench, last relaxed in r²SCAN+rVV10 by our DFT code.", "cubic_cell_side_angstrom": 10.946, "positions_angstrom": {"Ga": [[10.16, 3.92, 9.68], [5.08, 1.91, 3.56], [4.56, 1.0, 0.72], [0.73, 9.26, 1.11], [2.65, 4.24, 3.58], [8.68, 6.23, 1.1], [5.36, 3.1, 8.69]], "In": [[1.01, 1.27, 0.57], [6.73, 3.25, 0.58], [1.75, 6.42, 1.25], [0.19, 6.7, 9.35], [3.2, 5.91, 8.52], [9.02, 6.63, 6.42], [1.35, 8.57, 7.06]], "O": [[3.31, 2.42, 3.49], [8.01, 9.98, 1.54], [5.47, 8.29, 1.72], [5.5, 6.88, 5.44], [1.34, 10.61, 7.47], [1.56, 10.81, 2.37], [10.58, 5.64, 5.39], [0.34, 7.62, 0.27], [3.66, 7.13, 0.05], [5.51, 1.85, 10.2], [3.82, 0.83, 8.25], [10.51, 7.65, 7.64], [1.46, 8.11, 5.04], [1.19, 3.5, 4.5], [10.0, 2.99, 6.43], [10.35, 10.73, 0.26], [0.23, 0.68, 5.05], [9.36, 5.71, 10.17], [8.58, 0.05, 4.08], [4.97, 4.56, 0.47], [3.69, 3.78, 8.94], [2.21, 5.62, 6.66], [1.92, 6.15, 3.55], [5.69, 5.81, 2.89], [7.59, 10.69, 9.74], [2.98, 1.97, 0.55], [8.28, 4.42, 1.35], [10.64, 8.72, 2.64], [4.73, 10.44, 10.69], [7.5, 7.44, 7.72], [8.32, 1.73, 0.87], [3.96, 5.0, 4.69], [2.48, 4.51, 1.75], [5.79, 4.22, 6.73], [9.51, 8.0, 4.87], [1.24, 1.74, 9.42], [6.34, 9.97, 7.07], [2.7, 10.73, 4.61], [5.7, 1.91, 1.85], [6.8, 3.99, 9.49], [2.13, 7.81, 8.92], [4.02, 8.33, 3.96], [8.97, 3.13, 3.63], [5.31, 0.63, 4.77], [7.02, 9.06, 4.44], [9.19, 2.44, 9.23], [0.0, 3.37, 0.3], [7.09, 6.61, 10.9], [2.26, 8.45, 2.0], [8.13, 1.38, 6.16], [4.23, 10.73, 2.31], [1.86, 10.1, 10.74], [0.3, 2.06, 2.42], [8.07, 7.38, 2.49], [5.26, 6.36, 8.51], [0.25, 4.7, 8.34], [6.36, 1.81, 7.83], [1.95, 5.34, 10.24], [1.92, 2.5, 6.8], [4.83, 9.1, 8.77], [10.47, 5.75, 2.23], [3.57, 7.99, 6.72], [6.11, 3.33, 4.15], [7.59, 5.51, 5.05], [8.4, 4.88, 7.63]], "Sn": [[10.06, 3.7, 2.1], [0.67, 4.23, 6.39], [5.55, 8.0, 7.25], [5.34, 6.48, 0.95], [8.23, 2.85, 7.58], [3.13, 3.86, 10.92], [3.39, 8.96, 10.19], [6.96, 10.87, 5.4], [1.59, 1.43, 3.89], [7.28, 5.88, 9.02], [8.81, 9.11, 3.33], [0.07, 7.01, 3.95], [6.05, 7.66, 3.5], [9.58, 1.75, 4.82], [5.7, 0.07, 8.89], [3.12, 6.83, 5.16]], "W": [[2.09, 1.18, 7.98], [8.56, 0.11, 0.26], [5.95, 4.84, 5.08], [3.07, 9.74, 3.16]]}}, "density": {"method": "The volume that VASP's r²SCAN+rVV10 gave after the learned potential's quench.", "known_error": "It was 4% from the measured density (root mean square) in 45 oxide glasses and dense films.", "g_per_cm3": 6.29}, "thermal_conductivity": {"method": "Calculated by the harmonic theory of Allen and Feldman, in r²SCAN+rVV10 without spin, by our plane-wave PAW DFT code. That relaxed the cell's atoms again at its volume, to 0.003 eV/Å, and found its force constants by perturbation theory, at 500 eV and Γ. They were interpolated to 4×4×4 wavevectors, with the long-ranged forces of the Born charges. A mode's diffusivity sums its couplings to the others by the heat flux, and we gave that sum's delta function a Gaussian's standard deviation of 1 meV, which is four spacings of the lower half of the modes. The modes have Bose–Einstein statistics, and the structure is frozen at every temperature. Anharmonicity, the long free paths of sound waves, any electrons' heat and a film's interfaces are left out.", "known_error": "It usually reads low, and it failed its check on films. For about 55 bulk oxide glasses at room temperature, it gave a median 0.8 of the measured value, and 0.65 to 1.1 for eight in ten. About a quarter of those were measured as diffusivities, which we multiplied by our own heat capacities. For 19 oxide and nitride films the median was 0.8 too, but that range was 0.5 to 1.6, and it predicted the changes between one laboratory's films no better than assuming none. In–Zn and In–Ga–Zn oxides read 0.45 to 0.75, and no oxide of Hf or Zr could be checked. Other temperatures are nearly unchecked, and the cold values can be much lower still, as Si₃N₄'s was at 100 K.", "at_300_k_w_per_m_k": 0.741, "along_x_y_and_z_at_300_k_w_per_m_k": [0.736, 0.738, 0.748], "by_temperature_w_per_m_k": {"100 K": 0.416, "150 K": 0.548, "200 K": 0.637, "250 K": 0.698, "300 K": 0.741, "400 K": 0.794, "500 K": 0.823, "600 K": 0.841}}, "dielectric_response": {"method": "Perturbation theory in r²SCAN+rVV10 by our DFT code, on a shifted 2×2×2 mesh, with the ions' part from the harmonic modes at Γ. One soft mode can dominate that part in a cell.", "known_error": "These weren't themselves checked against measurements. In 356 oxide cells both constants were a median 2% above those of a method in VASP, whose static constant erred by about 25% against measured oxides. That one was 1.6 to 1.8 times too high for five of nine films with much La or Zr, and only 0.4 to 0.6 of the four highest measured constants, those of Nb₂O₅, SrTa₂O₆, LaLuO₃ and a bismuth borate.", "electronic_dielectric_constant": 4.02, "static_dielectric_constant": 13.5, "mean_born_charges_e": {"Ga": 3.14, "In": 3.47, "O": -2.03, "Sn": 4.11, "W": 4.92}}, "run_times": ["r²SCAN+rVV10 relaxation, perturbation theory with a field and Allen–Feldman sums in our DFT code (99 atoms): 569 s on 16 vCPUs (AMD EPYC)."]}